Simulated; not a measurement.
{"formula": "C4H6MnO6", "space_group": "P2_12_12_1", "property": "surface energy and band edges", "of": {"face": "(0 1 1)", "termination": "H (out of HO), with HO (out of CH2O) at 0.84 Å, H (out of MnH2O) at 1.22 Å, HO at 1.49 Å, MnHO (out of MnH2O) at 1.89 Å, CH (out of CH2O) at 2.31 Å, CO2 at 2.46 Å, O at 2.71 Å, H at 2.89 Å, HO at 3.05 Å, O (out of HO) at 3.18 Å and MnC2HO at 3.47 Å beneath it as cut"}, "method": {"name": "r²SCAN+U+rVV10 (U = 1.7 eV on Mn) on a slab", "program": "dft"}, "notes": ["The cut isn't flat, but goes round some atoms.", "The cut breaks 4.0 Mn–O (2.11 to 2.16 Å) bonds per nm², besides 8.0 H···O (1.74 to 1.84 Å) hydrogen bonds, for the two new faces together.", "With a U, the d or f electrons at a face may have several states, and no other was sought.", "The slab is bare and stoichiometric. A learned potential (PET-OMat) chose its cut and starting positions, from which r²SCAN+U+rVV10 relaxed it, with its middle held.", "The remaining notes are on the crystal's structure and ground state.", "In our tests on oxides of divalent Mn or Ni, the gap in r²SCAN with a U was mostly too narrow, by up to 1.8 eV.", "r²SCAN+U+rVV10 can choose the wrong magnetic order, or give one to a crystal that really has none."], "caution": "Some of these results are doubtful; see the notes after them.", "structure": {"cell": {"a": 7.971, "b": 9.051, "c": 8.785}, "sites": [["Mn", "4a", 0.1054, 0.0696, 0.3877], ["H", "4a", 0.0024, 0.3381, 0.5318], ["H", "4a", 0.0352, 0.3567, 0.3566], ["H", "4a", 0.1039, 0.2144, 0.7698], ["H", "4a", 0.1357, 0.2475, 0.9652], ["H", "4a", 0.1527, 0.4965, 0.7323], ["H", "4a", 0.23, 0.5847, 0.9561], ["C", "4a", 0.0931, 0.4451, 0.8316], ["C", "4a", 0.0944, 0.9406, 0.6998], ["C", "4a", 0.1497, 0.7187, 0.3206], ["C", "4a", 0.1635, 0.2894, 0.851], ["O", "4a", 0.0829, 0.3135, 0.4498], ["O", "4a", 0.0776, 0.8427, 0.3258], ["O", "4a", 0.075, 0.6013, 0.2853], ["O", "4a", 0.1214, 0.5333, 0.9625], ["O", "4a", 0.1393, 0.8811, 0.8244], ["O", "4a", 0.1951, 0.9963, 0.6071]], "relaxed_in": "r²SCAN+U+rVV10 (U = 1.7 eV on Mn)", "starting_structure": "a measured one from the Crystallography Open Database", "slab": {"atoms": 204, "thickness_A": 18.9, "surface_cell": {"a": 7.97, "b": 12.61, "gamma": 90.0}}}, "values": {"surface_energy_J_per_m2": null, "ionisation_energy_eV": null, "electron_affinity_eV": null}, "ground_state": {"method": "r²SCAN+U+rVV10", "program": "dft", "energy_above_hull_meV_per_atom": 117, "magnetic_order": "antiferromagnetic"}, "notes_on_the_results": {"notes": ["More than 3.5 Å below the face, neighbouring atoms move 0.5 Å against each other as the slab relaxes, so it may no longer be a piece of this crystal. So its figures are unreliable, and none is given as a value."], "on_the_method": {"known_error": "None applies, since it gives no value."}}, "run_times": {"this_property": ["The learned potential PET-OMat, first guess at the structure, which DFT may not use (68 atoms): 32 s on 4 vCPUs (AMD EPYC).", "The learned potential PET-OMat, screening and relaxations of candidate slabs, 6 runs: from 9 s (at most 96 atoms) to 16 min (at most 200 atoms, 6 faces) on 16 vCPUs, summing to 31 min.", "r²SCAN+U+rVV10 relaxation in a fixed cell, 8 runs (6 k-points, spin-polarised, cell with vacuum): from 2.5 min (136 atoms, 11 steps) to 14 min (204 atoms, 14 steps) on 16 vCPUs (Intel Xeon), summing to 55 min.", "r²SCAN+U+rVV10 single point, 13 runs (spin-polarised): from 32 s (68 atoms, 24 k-points) to 5.2 min (204 atoms, 9 k-points, cell with vacuum) on 16 vCPUs (Intel Xeon), summing to 29 min.", "r²SCAN+U+rVV10 single point with band energies, 6 runs (spin-polarised): from 42 s (68 atoms, 8 k-points, bands at 1 k-point) to 7.9 min (204 atoms, 9 k-points, bands at 16 k-points, cell with vacuum) on 16 vCPUs, summing to 25 min.", "HSE06 single point with band energies (68 atoms, 8 k-points, bands at 3 k-points, spin-polarised): 3.2 min on 16 vCPUs (Intel Xeon).", "HSE06 single point, 2 runs (136 atoms, 4 k-points, spin-polarised, cell with vacuum): 7.1 to 7.6 min each on 16 vCPUs (Intel Xeon).", "Together these used 42 vCPU-hours.", "These runs were for 4 cuts of its faces together."]}}